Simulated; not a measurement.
{"formula": "Cs2TlWCl6", "space_group": "Fm-3m", "property": "band gap", "method": {"name": "HSE06, without phonons or spin–orbit coupling", "program": "dft", "known_error": "In our one test on a magnet of a 4d or 5d metal HSE06's gap was about 2 eV wider than the measured one, and in 44 magnetic insulators of 3d metals it missed by 0.7 eV on average."}, "notes": ["Whether the gap is direct is judged in the zone of the magnetic cell, which is twice as large as the crystal's primitive cell and folds its bands.", "Spin–orbit coupling, which is left out, may narrow this gap.", "In our tests on 202 insulators with thallium, it took 0.15 eV off the gap in the median, and up to 1.0.", "Excitations within a partly filled d shell can absorb light far below this gap.", "An atomic sphere holds only a third to three quarters of a 4d or 5d ion's spin.", "The remaining notes are on the crystal's structure and ground state.", "The magnetic orders were compared without spin–orbit coupling, which is strong on W, and can change which is lowest.", "r²SCAN+U+rVV10 can choose the wrong magnetic order, or give one to a crystal that really has none."], "caution": "The crystal's structure or ground state is in some doubt; see the notes after the results.", "values": {"band_gap_eV": 3.19, "gap_type": "indirect", "least_direct_gap_eV": 3.24, "band_gap_with_spin_orbit_eV": null, "sizes_of_the_largest_moments_within_atomic_spheres_μB": {"W": 1.85}}, "structure": {"cell": {"a": 10.878}, "sites": [["Cs", "8c", 0.25, 0.25, 0.25], ["Tl", "4a", 0, 0, 0], ["W", "4b", 0.5, 0.5, 0.5], ["Cl", "24e", 0.2739, 0, 0]], "relaxed_in": "r²SCAN+U+rVV10 (U = 3 eV on W)", "starting_structure": "a calculated one from the Alexandria database"}, "ground_state": {"method": "r²SCAN+U+rVV10", "program": "dft", "energy_above_hull_meV_per_atom": 10, "band_gap_eV": 3.82, "band_gap_with_spin_orbit_eV": 3.22, "magnetic_order": "antiferromagnetic"}, "notes_on_the_results": {"notes": ["HSE06 with spin–orbit coupling isn't set up here for magnets. The change that the coupling makes in r²SCAN+U+rVV10 would leave a gap of 2.59 eV, but what it does to this partly filled shell there needn't hold in HSE06.", "The remaining notes are on the crystal's structure and ground state.", "The gap in r²SCAN+U+rVV10 may be too narrow, but a U on Mo or W can also open a gap in a crystal that is really a metal."]}, "run_times": {"this_property": ["HSE06 single point with band energies (20 atoms, 16 k-points, bands at 2 k-points, spin-polarised): 26 s on 16 vCPUs (AMD EPYC).", "PBEsol+U single point (20 atoms, 4 k-points, spin-polarised): 6 s on 4 vCPUs (AMD EPYC).", "HSE06 single point (20 atoms, 16 k-points, spin-polarised): 17 s on 16 vCPUs (AMD EPYC).", "Together these used 12 vCPU-minutes."]}}